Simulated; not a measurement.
{"formula": "Fe2NiAu", "space_group": "P4mm", "property": "magnetocrystalline anisotropy and orbital moments", "method": {"name": "r²SCAN with spin–orbit coupling, in the projected form, by second variation, summed by tetrahedra", "program": "dft", "known_error": "On 20 ferromagnetic metals in our tests, given their measured structures and orders, it had the measured easy direction for 16 and the anisotropy constant within a factor of two for 10, but another order can reverse its sign. r²SCAN has no unique form for spins that can tilt. On 60 random magnets with small cells, in the DFT code but with smearing, older PAW data and coarser k-meshes, the spin–orbit part in its multicollinear form, which we trust less, differed from the projected form's by a median of 21%, and had the other sign for 6. In the projected form, second variation came within 10% of self-consistent runs for 56 of the 58 of those that had both."}, "notes": ["The anisotropy field is 2K/M, the magnetic hardness is √(K/μ₀M²), and the bound on the energy product is for a coercivity as large as that field.", "With so heavy an element, second variation can be a third off a self-consistent result.", "The anisotropy is for 0 K, and includes the dipolar energy. We haven't tested the orbital moments against measurements.", "An element's sites are numbered as they come in the structure.", "The remaining notes are on the crystal's structure and ground state.", "r²SCAN puts the magnetic metals Cr, Fe and Co too low in energy beside many of their compounds, so one that has been made can seem unstable, most of all where that element is among its competing phases.", "r²SCAN can give a metal moments that are too large, or that the real one lacks, and can choose the wrong order."], "structure": {"cell": {"a": 2.984, "c": 5.876}, "sites": [["Fe", "1a", 0, 0, 0], ["Fe", "1b", 0.5, 0.5, 0.2309], ["Ni", "1a", 0, 0, 0.4359], ["Au", "1b", 0.5, 0.5, 0.7175]], "relaxed_in": "r²SCAN", "starting_structure": "a calculated one from the Alexandria database"}, "values": {"anisotropy_constant_MJ_per_m3": 0.91, "anisotropy_energy_meV_per_magnetic_atom": 0.099, "easy_axis": "c", "direction_is_clear_of_the_k_point_error": true, "anisotropy_field_T": 1.6, "magnetic_hardness_parameter": 0.73, "bound_on_the_energy_product_kJ_per_m3": 423, "spin_magnetisation_T": 1.46, "orbital_moments_μB": {"spins along c": {"Fe1": 0.052, "Fe2": 0.052, "Ni": 0.07, "Au": 0.025}, "spins along a": {"Fe1": 0.031, "Fe2": 0.043, "Ni": 0.055, "Au": 0.031}}}, "ground_state": {"method": "r²SCAN", "program": "dft", "energy_above_hull_meV_per_atom": 77, "magnetic_order": "ferromagnetic"}, "notes_on_the_results": {"notes": ["Spin–orbit coupling is added to the collinear state by second variation. In r²SCAN the spin moments within atomic spheres are Fe1 3.09, Fe2 2.97, Ni 0.72, Au 0.05 μB. The magnetic atoms are taken to be those of Fe1, Fe2 and Ni.", "The easy axis is c. Spins at right angles to it, along a, cost 0.099 meV per magnetic atom more, so K = 0.91 MJ/m³, to within about 0.11 from the k-points and how they are summed.", "In meV per magnetic atom, the energy along a less that along c is made of +0.141 from spin–orbit coupling in second variation with smearing, −0.001 from removing the smearing and −0.041 from the dipolar fields between the atoms (without a sample's shape). Half the change in each element's spin–orbit energy is Fe +0.163, Ni +0.015, Au −0.029. That splits what two elements cause together equally between them, and would add up to the first part if second order were exact.", "Orbital moments are means over a site's atoms, projected on orthogonalised (Löwdin) atomic orbitals, in second variation, and positive where parallel to the atom's spin.", "The dipolar part is summed over the spin density of the run without spin–orbit coupling. It leaves out each atom's field on itself, taking an atom to be all the points that lie nearest to it. With touching spheres as the atoms, it would be −0.039 meV per magnetic atom, in place of −0.041.", "In its projected form, r²SCAN sees the spin density only along the direction that is being tested, so a tilt of the spins away from that direction has no exchange field.", "The finest k-mesh has 31,941 points. The directions' energies are summed on it by tetrahedra, which have no smearing but converge more slowly with the k-mesh. The density, the spin and orbital moments and the elements' shares have a Gaussian smearing of 0.1 eV. The PAW data and the cutoff, of 561 eV, are the defaults of the DFT code."]}, "run_times": {"this_property": ["r²SCAN single point (4 atoms, 1,183 k-points, spin-polarised): 32 s on 4 vCPUs (Intel Xeon).", "NumPy and SciPy, dipolar sum over the spin density: 2 s on 4 vCPUs (Intel Xeon).", "r²SCAN single point with force-theorem magnetic anisotropy, continued from the converged state, 2 runs (4 atoms, 1,183 k-points, spin-polarised): 4.8 min (9,464-point k-mesh for the non-self-consistent bands) and 9.9 min (31,941-point k-mesh for the non-self-consistent bands) on 4 vCPUs (Intel Xeon).", "Together these used 61 vCPU-minutes."]}}